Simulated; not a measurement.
{"formula": "Sr2CoPdAs4", "space_group": "Amm2", "property": "altermagnetism and spin splitting", "method": {"name": "r²SCAN", "program": "dft", "known_error": "Its classing of a given order agreed with a second analysis for all 137 antiferromagnets in our tests, so it is as sure as the calculated order and structure."}, "notes": ["The remaining notes are on the crystal's structure and ground state.", "r²SCAN puts the magnetic metals Cr, Fe and Co too low in energy beside many of their compounds, so one that has been made can seem unstable, most of all where that element is among its competing phases.", "r²SCAN can give a metal moments that are too large, or that the real one lacks, and can choose the wrong order."], "structure": {"cell": {"a": 4.557, "b": 4.447, "c": 16.691}, "sites": [["Sr", "2a", 0, 0, 0], ["Sr", "2b", 0.5, 0, 0.2106], ["Co", "2a", 0, 0, 0.7905], ["Pd", "2b", 0.5, 0, 0.4219], ["As", "2a", 0, 0, 0.3527], ["As", "2a", 0, 0, 0.6502], ["As", "2b", 0.5, 0, 0.5724], ["As", "2b", 0.5, 0, 0.8477]], "relaxed_in": "r²SCAN", "starting_structure": "a calculated one from the Open Quantum Materials Database"}, "values": {"is_altermagnet": false, "largest_spin_moment_within_a_sphere_μB": 1.34}, "ground_state": {"method": "r²SCAN", "program": "dft", "energy_above_hull_meV_per_atom": 58, "magnetic_order": "antiferromagnetic"}, "notes_on_the_results": {"notes": ["In the calculated order, spins are opposed in all of the Co–Co pairs at 4.45 Å and in all at 4.56 Å. The real crystal's pattern can be another.", "It isn't an altermagnet, since a translation takes one spin's atoms to the other's, which makes the two spins' bands the same at every k-point. None of the orders that were searched is one."]}}